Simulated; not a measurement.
{"formula": "BaCoOsO6", "space_group": "P312", "property": "Mössbauer parameters", "of": {"nucleus": "189Os"}, "method": {"name": "r²SCAN", "program": "dft", "known_error": "These runs use the DFT code's usual PAW data, as the ground state did."}, "notes": ["The parameters are for atoms at rest. Velocities are for the γ ray of 36.2 keV. They are calculated without the U, on the structure and in the magnetic order that r²SCAN+U gave. The coupling is eQVzz, for the ground level's tabulated quadrupole moment Q of +860 mb (Stone, IAEA, INDC(NDS)-0833, 2021).", "The hyperfine field rests on the calculated magnetic order, leaves out its orbital and dipolar parts, which can be as large, and isn't given as a value. It has hardly been tested at this nucleus, and may be several times off.", "The isomer shift is against a source of ¹⁸⁹Ir, from the density at the nucleus by a straight line that is fitted to the measured shifts of 5 sites. So few sites, none of them in an alloy, make the known error itself unsure, and three of them are complex ions, which we calculated in salts of our own choice. We haven't compared this nucleus's calculated couplings with measured ones.", "Spin–orbit coupling is left out, which can move the gradients at and beside Os. In our tests it moved some heavy elements' by next to nothing, and Bi's in Bi₂Se₃ by over half.", "The gradients are those of the magnetic state, whose order, uneven filling of the orbitals or slight distortion can give a site a gradient or an asymmetry that the structure's symmetry forbids.", "The gradient at Os depends on how its open d shell is filled, which spin–orbit coupling, left out here, can change. In our tests on four salts of Fe with nearly degenerate d orbitals, the splittings were mostly 1.6 to 3 times too large.", "The remaining notes are on the crystal's structure and ground state.", "With spin–orbit coupling a gap in r²SCAN+U is usually too narrow, so it needn't be nearer the real one than the gap without.", "The magnetic orders were compared without spin–orbit coupling, which is strong on Os, and can change which is lowest.", "r²SCAN+U can choose the wrong magnetic order, or give one to a crystal that really has none."], "caution": "The crystal's structure or ground state is in some doubt; see the notes after the results.", "structure": {"cell": {"a": 5.085, "c": 5.664}, "sites": [["Ba", "1a", 0, 0, 0], ["Co", "1d", "1/3", "2/3", 0.5], ["Os", "1f", "2/3", "1/3", 0.5], ["O", "6l", -0.0006, 0.3942, 0.6864]], "relaxed_in": "r²SCAN+U (U = 2.3 eV on Co)", "starting_structure": "a calculated one from the Alexandria database"}, "values": {"sites": {"Os": {"isomer_shift_mm_per_s": -1.63, "quadrupole_coupling_mm_per_s": -14.81, "Vzz_1e21_V_per_m2": -20.8, "asymmetry": 0.04, "Vzz_axis": "along c", "contact_hyperfine_field_T": null}}}, "ground_state": {"method": "r²SCAN+U", "program": "dft", "energy_above_hull_meV_per_atom": 27, "magnetic_order": "antiferromagnetic"}, "notes_on_the_results": {"notes": ["At Os the calculation gives a contact hyperfine field of size 32.1 T.", "By Löwdin's projections in the DFT code, Os's d orbitals hold 5.52 electrons, and dxy + dx²−y² − (dxz + dyz)/2 − dz² is −0.20, with z along the axis of Vzz. These counts move charge from anions to cations, so they compare only between sites with like neighbours, and to about 0.03 electron. A positive imbalance makes Vzz more positive, but uneven p orbitals, which aren't counted, often outweigh it.", "The remaining notes are on the crystal's structure and ground state.", "The crystal has moments on Os, which has no U, and in our tests on such compounds the gap in r²SCAN+U was typically a third of HSE06's."]}, "run_times": {"this_property": ["r²SCAN single point with electric field gradients (18 atoms, 144 k-points, spin-polarised): 4.8 min on 4 vCPUs (Intel Xeon).", "r²SCAN single point (18 atoms, 36 k-points, spin-polarised): 2.1 min on 4 vCPUs (Intel Xeon).", "r²SCAN single point, 2 runs (18 atoms, 144 k-points, spin-polarised): 1.8 to 2.6 min each on 16 vCPUs (Intel Xeon).", "Together these used 97 vCPU-minutes."]}}